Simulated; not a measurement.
{"formula": "Ni3Cu", "space_group": "C2/m", "property": "surface energy and work function", "of": {"face": "(0 0 1)", "terminations": ["Ni, with Ni at 1.04 Å and Ni at 2.08 Å beneath it as cut", "Cu, with Ni at 1.07 Å beneath it as cut"]}, "method": {"name": "r²SCAN on a slab", "program": "dft", "known_error": "In our r²SCAN tests on four faces of Fe and Ni, work functions were 0.25 to 1.0 eV too low, and Fe's mean surface energy matched measurement; other magnets' are untested."}, "notes": ["The slab was started in the crystal's magnetic order, and no other was tried at the face.", "The surface stress is rough: in our test on one face of a metal, it went from 0.8 to 1.9 N/m with the mesh and the thickness.", "The moments are sizes, for each element's outermost atoms, however deep those lie. Each is within a sphere whose radius is about 0.4 of its atom's shortest bond, so a change in that bond at the face changes the value by that alone.", "The cut breaks 49.2 Ni–Cu (2.47 to 2.49 Å) and 19.7 Ni–Ni (2.50 Å) bonds per nm², for the two new faces together.", "The slab's two sides differ, so its energy and stress are their means, and any pair of numbers is in the order of the terminations.", "The slab is bare and stoichiometric. A learned potential (PET-OMat) chose its cut and starting positions, from which r²SCAN relaxed it, with its middle held. A reconstruction may have been missed, and no other thickness was tried.", "The remaining notes are on the crystal's structure and ground state.", "r²SCAN can give a metal moments that are too large, or that the real one lacks, and can choose the wrong order."], "caution": "The crystal's structure or ground state is in some doubt; see the notes after the results.", "values": {"mean_surface_energy_J_per_m2": 2.27, "work_function_eV": [4.58, 4.58], "mean_tensile_surface_stress_averaged_over_directions_N_per_m": 1.7, "outer_atoms_move_out_from_slab_middle_A": [{"Ni": -0.14}, {"Cu": -0.05}], "moment_within_spheres_of_topmost_atoms_μB": [{"Ni": 0.91}, {"Ni": 0.73}], "their_moment_within_spheres_in_the_crystal_μB": [{"Ni": 0.7}, {"Ni": 0.7}]}, "structure": {"cell": {"a": 8.217, "b": 2.471, "c": 4.291, "beta": 100.14}, "sites": [["Ni", "2a", 0, 0, 0], ["Ni", "4i", 0.2522, 0, 0.7542], ["Cu", "2d", 0, 0.5, 0.5]], "relaxed_in": "r²SCAN", "starting_structure": "a calculated one from the Alexandria database", "slab": {"atoms": 12, "thickness_A": 12.7, "surface_cell": {"a": 2.47, "b": 4.29, "gamma": 106.7}}}, "ground_state": {"method": "r²SCAN", "program": "dft", "energy_above_hull_meV_per_atom": 38, "magnetic_order": "ferromagnetic"}, "notes_on_the_results": {"notes": ["Another cut of this face gives 2.29 J/m².", "The remaining notes are on the crystal's structure and ground state.", "Another structure of this formula, one from Alexandria in space group R-3m, lies 12 meV per atom below the crystal."]}, "run_times": {"this_property": ["The learned potential PET-OMat, first guess at the structure, which DFT may not use (4 atoms): 7 s on 4 vCPUs (Intel Xeon).", "The learned potential PET-OMat, screening and relaxations of candidate slabs, 4 runs (at most 96 atoms): from 30 s (1 face) to 65 s (13 faces) on 16 vCPUs (AMD EPYC), summing to 2.6 min.", "r²SCAN relaxation in a fixed cell, 5 runs (spin-polarised, cell with vacuum, 4 steps): from 33 s (12 atoms, 135 k-points) to 2.0 min (32 atoms, 60 k-points) on 16 vCPUs (AMD EPYC), summing to 6.1 min.", "r²SCAN single point, 10 runs (spin-polarised): from 34 s (4 atoms, 4,620 k-points) to 2.7 min (32 atoms, 132 k-points, cell with vacuum) on 16 vCPUs (AMD EPYC), summing to 13 min.", "Together these used 5.8 vCPU-hours.", "These runs were for 5 cuts of its faces together."]}}